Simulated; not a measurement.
{"formula": "RaCeMn2O5", "space_group": "P4/mmm", "property": "relaxed structure and formation energy", "method": {"name": "r²SCAN+U (U = 1 eV on Ce and 1.7 eV on Mn)", "program": "dft", "known_error": "On oxides and halides of Ce and uranium in our tests, it missed measured formation enthalpies by 0.04 eV per atom on average."}, "notes": ["DFT took every step of the relaxation. No distortion of lower symmetry was looked for, except any that an order of spins or orbitals brings, so the crystal may be unstable against one.", "The values with spin–orbit coupling rest on a further run, with no atom moved and the spins started along c. All the others leave it out.", "The hull is built from a list of measured and predicted phases of these elements, in the same method. Most of those were relaxed by a learned potential and then loosely by DFT, which in a few left the potential's cell as it was.", "The energies of the metals with a U, and of O₂, F₂ and Cl₂, each have a shift that is fitted to measured formation enthalpies.", "The states at the Fermi level are averaged over about 0.1 eV.", "A label such as O1 counts that element's sites, in the structure's order.", "The formation energy is relative to bcc Ra, Ce's fitted energy, Mn's fitted energy and O₂'s fitted energy.", "Our list of phases has no other structure of this formula, so none was compared.", "Nearly all the compounds of Ra from which the hull is built are copies of like elements' compounds, so a missing competing phase is likelier than usual.", "Radium has no stable isotope, so this crystal is radioactive.", "The formation energy isn't corrected for spin–orbit coupling.", "r²SCAN+U can choose the wrong magnetic order, or give one to a crystal that really has none."], "caution": "Some of these results are doubtful; see the notes after them.", "values": {"formation_energy_eV_per_atom": -2.783, "energy_above_hull_meV_per_atom": 0, "band_gap_eV": 0.0, "states_at_fermi_level_per_eV_per_atom": 0.36, "unenhanced_sommerfeld_coefficient_mJ_per_K2_per_mol_of_atoms": 0.85, "density_g_per_cm3": 7.33, "volume_Å3_per_atom": 14.0, "magnetic_order": "ferrimagnetic", "kind_of_order_is_decided_in_this_method": false, "net_moment_μB_per_formula_unit": 0.71, "band_gap_with_spin_orbit_eV": 0.0, "states_at_fermi_level_with_spin_orbit_per_eV_per_atom": 0.36, "dimensions_of_bonding": 3, "is_polar": false, "nearest_neighbours_Å": {"Mn–O": 2.04, "Ce–O": 2.49, "Ra–O": 2.85}, "neighbours": {"Ra": "12 O (4 at 2.85 and 8 at 3.15 Å) [RaO₁₂ cuboctahedron]", "Ce": "8 O at 2.49 Å [CeO₈ cube]", "Mn": "5 O (1 at 2.04 and 4 at 2.05 Å) [MnO₅ square pyramid]", "O1": "2 Mn at 2.04 Å (180° apart) and 4 Ra at 2.85 Å", "O2": "2 Mn at 2.05 Å (159° apart), 2 Ce at 2.49 Å and 2 Ra at 3.15 Å"}, "shortest_distances_of_other_pairs_Å": {"Ce–Mn": 3.39, "Ra–Mn": 3.51, "Mn–Mn": 3.68, "Ra–Ce": 3.88}, "lowest_mixture_of_other_formulas": [{"formula": "RaCeO3", "space_group": "Imma", "share_of_atoms": 0.556, "formation_energy_eV_per_atom": -3.427, "structure_is_by_analogy": true}, {"formula": "MnO", "space_group": "Fm-3m", "share_of_atoms": 0.444, "formation_energy_eV_per_atom": -1.97, "structure_is_from": "the Materials Project"}], "energy_above_that_mixture_meV_per_atom": -4}, "structure": {"cell": {"a": 4.029, "c": 7.764}, "sites": [["Ra", "1a", 0, 0, 0], ["Ce", "1b", 0, 0, 0.5], ["Mn", "2h", 0.5, 0.5, 0.2631], ["O", "1c", 0.5, 0.5, 0], ["O", "4i", 0, 0.5, 0.3123]], "relaxed_in": "r²SCAN+U (U = 1 eV on Ce and 1.7 eV on Mn)", "before_relaxation": {"source": "a guess, made by putting other elements into another crystal's structure, with its cell estimated from like compounds, by learned potentials and a fit to DFT's volumes", "space_group": "P4/mmm", "cell": {"a": 4.002, "c": 7.77}, "sites": [["Ra", "1a", 0, 0, 0], ["Ce", "1b", 0, 0, 0.5], ["Mn", "2h", 0.5, 0.5, 0.2629], ["O", "1c", 0.5, 0.5, 0], ["O", "4i", 0, 0.5, 0.3044]]}}, "notes_on_the_results": {"notes": ["Through its 12 O, Ra shares faces with 4 Ra, 2 Ce and 8 Mn, and corners with 4 Ra and 8 Ce. Through its 8 O, Ce shares faces with 2 Ra, edges with 4 Ce and 8 Mn, and corners with 8 Ra. Through its 5 O, Mn shares faces with 4 Ra, edges with 4 Ce, and corners with 5 Mn (Mn–O–Mn 159 to 180°).", "The relaxed crystal is itself among the listed phases, one built by analogy with a form of BaNdMn₂O₅.", "The magnetic order is undecided, since most of the net moment is that of Ce spins, alone or in chains or layers, on which the other spins' couplings largely cancel, and no order was obtained that differs only in that these alternate.", "Occupations of the f and d shells' natural orbitals, out of 1 for each spin, with U = 1 eV on Ce and 1.7 eV on Mn: Ce, majority 0.73, 0.07, 0.03, 0.02 × 3, 0.01 and minority 0.06, 0.03, 0.02 × 4, 0.01; Mn, majority 1.00, 0.99 × 2, 0.95, 0.83 and minority 0.14, 0.12, 0.06 × 3.", "The electrons with a U may settle in several states, and this is the lowest that a search found in this cell. The orbitals with a U have less symmetry than the starting structure, and the atoms were free to follow. The moment on Ce is the spin alone, without the orbital moment, which opposes the spin and is usually larger.", "The crystal comes out as a metal with its U, which suits insulators: a U favours moments, and an order of charges or orbitals that would open a gap can be missed."]}, "run_times": {"relaxation_and_ground_state": ["r²SCAN+U single point, 22 runs (spin-polarised): from 12 s (9 atoms, 64 k-points) to 2.9 min (18 atoms, 72 k-points, light settings) on 4 vCPUs, summing to 20 min.", "r²SCAN+U single point, 4 runs (18 atoms, spin-polarised, light settings): from 29 s to 56 s (both of those: 72 k-points) on 16 vCPUs (Intel Xeon), summing to 2.9 min.", "r²SCAN+U search for the lowest filling of the orbitals, 3 runs (9 atoms, 18 k-points, spin-polarised, light settings): 16 s to 2.5 min each on 4 vCPUs (Intel Xeon), summing to 3.1 min.", "r²SCAN+U relaxation, 6 runs (9 atoms, spin-polarised): from 55 s (294 k-points, 8 steps) to 4.2 min (700 k-points, 6 steps) on 16 vCPUs, summing to 12 min.", "r²SCAN+U single point with band energies (9 atoms, 700 k-points, bands at 296 k-points, spin-polarised): 1.8 min on 16 vCPUs (Intel Xeon).", "r²SCAN+U single point with density of states (9 atoms, 144 k-points, 1,152-point k-mesh for the density of states, spin-polarised): 80 s on 16 vCPUs (Intel Xeon).", "r²SCAN+U+SOC single point with density of states (9 atoms, 144 k-points, 1,152-point k-mesh for the density of states): 3.6 min on 16 vCPUs (Intel Xeon).", "Together these used 7.3 vCPU-hours."]}}